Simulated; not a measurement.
{"formula": "Mn3Sn", "space_group": "P6_3/mmc", "property": "the elastic constants, and the bulk, shear and Young's moduli", "method": {"name": "small strains, starting from the crystal as relaxed in revPBE+D3", "program": "our DFT code", "run_in": "revPBE+D3", "as_run": ["Our DFT code strained the relaxed crystal, in revPBE+D3."], "in_general": "The cell is strained slightly along each independent direction, its atoms are relaxed, and the elastic constants are read from the stresses, in the ground state's own method and magnetic order. The moduli are Hill's means for a dense polycrystal at 0 K. They say how a perfect crystal gives at first, and nothing of when it yields or breaks. Our DFT code, VASP or ABINIT gives the forces and stresses, and our own scripts fit the constants to them. Outside our DFT code they also relax the atoms, and they correct VASP's stress for its cutoff.", "caveats": ["Real crystals have a little extra Mn on the Sn sites. This is the ideal Mn₃Sn."]}, "notes": ["Our DFT code strained the relaxed crystal, in revPBE+D3."], "structure": {"cell": {"a": 5.414, "c": 4.338}, "sites": [["Mn", "6h", 0.8443, 0.6886, 0.25], ["Sn", "2c", "1/3", "2/3", 0.25]], "relaxed_in": "revPBE+D3", "starting_structure": "a measured one from the Crystallography Open Database"}, "values": {"bulk_modulus_in_GPa": 126, "shear_modulus_in_GPa": 64, "Young's_modulus_in_GPa": 165}, "notes_on_the_results": {"notes": ["Elastic constants in GPa (atoms relaxed under strains of about 2%, x along a and y in the plane of a and b, averaged over magnetic domains): C₁₁ = 247, C₁₂ = 91.0, C₁₃ = 51.8, C₃₃ = 256, C₄₄ = 41.0.", "A polycrystal, by Hill's mean: bulk modulus 126 GPa, shear modulus 64.3 GPa, Young's modulus 165 GPa, Poisson's ratio 0.28."]}, "run_times": {"this_calculation": ["Our DFT code, revPBE+D3 relaxation in a fixed cell for the elastic constants, 7 runs (16 atoms, 858 k-points, spin-polarised): from 5.0 min to 7.5 min (both of those: 5 steps) on 16 vCPUs, summing to 44 min."]}}